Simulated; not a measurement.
{"formula": "Bi14WO24", "space_group": "P1", "property": "refractive index and optical absorption", "method": {"name": "r²SCAN by independent particles, moved to HSE06's gap, without excitons, local fields, phonons or spin–orbit coupling", "program": "dft", "known_error": "In our tests on 54 crystals with direct gaps over 1.2 eV, it missed the refractive index measured below the gap by 3% on average, while Abbe numbers were about a quarter too high, and absorption near the edge was often only half the measured."}, "notes": ["If p, d or f levels of Bi and W form a band edge, spin–orbit coupling mixes them, which can brighten a weak or forbidden transition, though not one that parity forbids.", "The onsets share the error of HSE06's gap. In our tests on 25 oxides of early transition metals to which it gave 2 to 4 eV, HSE06 missed the measured gap, mostly an edge of absorption, by 0.4 eV on average, and was usually too wide.", "Coordinates of k are in the reciprocal axes of the conventional cell.", "The remaining notes are on the crystal's structure and ground state.", "With spin–orbit coupling a gap in r²SCAN is usually too narrow, so it needn't be nearer the real one than the gap without."], "caution": "Some of these results are doubtful; see the notes after them.", "values": {"refractive_index_at_long_wavelengths": 2.26, "electronic_permittivity": 5.11, "refractive_index_at_589_nm": 2.35, "refractive_index_at_589_nm_by_polarisation": {"at 16° from b": 2.35, "at 7° from a": 2.35, "at 22° from c": 2.36}, "birefringence_at_long_wavelengths": 0.013, "birefringence_at_589_nm": 0.015, "abbe_number": 19, "onset_of_direct_absorption_at_1_per_μm_eV": 3.98, "onset_above_band_gap_eV": 0.18, "onset_of_direct_absorption_at_10_per_μm_eV": 4.21, "direct_absorption_at_589_nm_per_μm": 0, "efficiency_of_an_ideal_solar_cell_0.5_μm_thick_by_direct_absorption_percent": 0.1}, "structure": {"cell": {"a": 8.773, "b": 8.8, "c": 10.597, "alpha": 114.23, "beta": 114.21, "gamma": 89.84}, "sites": [["Bi", "1a", 0, 0, 0], ["Bi", "1a", 0.0245, 0.4951, 0.3381], ["Bi", "1a", 0.0817, 0.9403, 0.6553], ["Bi", "1a", 0.1195, 0.4359, 0.0056], ["Bi", "1a", 0.2098, 0.872, 0.3162], ["Bi", "1a", 0.2791, 0.3493, 0.6588], ["Bi", "1a", 0.3452, 0.7786, 0.0061], ["Bi", "1a", 0.4249, 0.2823, 0.3375], ["Bi", "1a", 0.4896, 0.7442, 0.6555], ["Bi", "1a", 0.6183, 0.6896, 0.3416], ["Bi", "1a", 0.6874, 0.1558, 0.6603], ["Bi", "1a", 0.7745, 0.6607, -0.0007], ["Bi", "1a", 0.8266, 0.0866, 0.3356], ["Bi", "1a", 0.9086, 0.5609, 0.6925], ["W", "1a", 0.54, 0.1918, 0.9698], ["O", "1a", 0.0141, 0.6211, 0.1609], ["O", "1a", 0.0412, 0.033, 0.4832], ["O", "1a", 0.0638, 0.403, 0.5131], ["O", "1a", 0.1016, 0.8205, 0.8466], ["O", "1a", 0.1576, 0.518, 0.846], ["O", "1a", 0.1776, 0.3402, 0.244], ["O", "1a", 0.2252, 0.7109, 0.4849], ["O", "1a", 0.2555, 0.9786, 0.1557], ["O", "1a", 0.3127, 0.6776, 0.1627], ["O", "1a", 0.3793, 0.222, 0.4908], ["O", "1a", 0.4244, 0.3452, 0.0391], ["O", "1a", 0.4349, 0.5921, 0.7539], ["O", "1a", 0.4428, 0.0998, 0.7641], ["O", "1a", 0.5566, 0.8886, 0.494], ["O", "1a", 0.5527, 0.5485, 0.5], ["O", "1a", 0.5371, 0.0273, 0.0267], ["O", "1a", 0.6703, 0.8464, 0.245], ["O", "1a", 0.7538, 0.2874, 0.0369], ["O", "1a", 0.7362, 0.2216, 0.5088], ["O", "1a", 0.7988, 0.7623, 0.8463], ["O", "1a", 0.8593, 0.4635, 0.8468], ["O", "1a", 0.8854, 0.7263, 0.5078], ["O", "1a", 0.9345, 0.0957, 0.7559], ["O", "1a", 0.9517, 0.9145, 0.154]], "relaxed_in": "r²SCAN", "starting_structure": "a calculated one from the Materials Project"}, "ground_state": {"method": "r²SCAN", "program": "dft", "energy_above_hull_meV_per_atom": 5, "magnetic_order": "none"}, "notes_on_the_results": {"notes": ["Every transition is moved up by 0.64 eV, which makes the least direct gap 3.85 eV, as in HSE06. The band gap in HSE06 is 3.80 eV, and without phonons nothing is absorbed between the two.", "The transition across r²SCAN's least direct gap, at a point near k = (0, 0, 0.08), is weak: its Kane energy 2|p|²/m is 0.03 eV, as a mean over polarisations. The first transition at that point whose mean Kane energy is 1 eV or more lies 0.55 eV higher.", "The polarisations' onsets lie close together: their spread, from where one reaches 1 per μm to where all do, is 0.05 eV.", "Up to 11 eV, the mean ε₂, smoothed, has a peak of 6.6 at 8.4 eV.", "Spin–orbit coupling, which is left out, narrows the least direct gap by 0.35 eV, and may move the onsets by as much.", "The remaining notes are on the crystal's structure and ground state.", "The crystal's relaxation moved far from the starting structure.", "Learned potentials relaxed some other structures of this formula and put them higher, and DFT didn't calculate them, so one may still be lower.", "The ground state's band edges weren't searched for again with spin–orbit coupling, so its gap with that may be too wide.", "Without spin–orbit coupling, a wide gap in r²SCAN of an oxide of Bi is typically within about 10% of the measured edge of absorption."]}, "run_times": {"this_property": ["HSE06 single point with band energies (39 atoms, 12 k-points, bands at 9 k-points): 2.1 min on 32 vCPUs (AMD EPYC).", "r²SCAN single point with independent-particle optics, 2 runs (39 atoms, 36 k-points): 61 s (1 k-point for the optics, 71 empty bands) and 26 min (139 empty bands) on 16 vCPUs (AMD EPYC).", "Together these used 8.3 vCPU-hours."]}}